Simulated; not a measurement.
{"formula": "La2NiPaS5", "space_group": "Cmc2_1", "property": "electric field gradients and quadrupole couplings", "method": {"name": "r²SCAN", "program": "our DFT code", "known_error": "In our tests on 74 crystals, none a known magnet or with a U, 83 quadrupole couplings lay typically 10% from the measured ones, but small ones can be far off, and in four salts with nearly degenerate d orbitals Fe's Mössbauer splittings were mostly 1.6 to 3 times too large."}, "notes": ["The gradients are for atoms at rest. Vzz is the tensor's principal value of largest size. A coupling is the size of eQVzz/h, for the isotope's tabulated quadrupole moment Q (Stone, IAEA, INDC(NDS)-0833, 2021). A site's number counts its element's sites in the structure's order.", "Spin–orbit coupling is left out, which can move the gradients at and beside Pa. In our tests it moved some heavy elements' by next to nothing, and Bi's in Bi₂Se₃ by over half.", "The gradient at Ni is less sure than the known error says. In our repeats of gradients over 0.3 × 10²¹ V/m² that passed our other checks, our DFT code's and VASP's sizes differed by over a quarter at 17 of 48 sites of Ni and 12 of 44 of Ir, against 4% of all others.", "The gradients are those of the magnetic state, whose order, uneven filling of the orbitals or slight distortion can give a site a gradient or an asymmetry that the structure's symmetry forbids. Where it makes a site's atoms differ, the largest is given. An NQR line leaves out the hyperfine field of that order, which would split it.", "The remaining notes are on the crystal's structure and ground state.", "Few compounds of Pa have been made, so a missing competing phase is likelier than usual.", "A partly filled 5f shell has several states in r²SCAN, and a calculation can end in one that is up to 0.1 eV per atom above the lowest, with another gap and another ranking of the magnetic orders. In our tests, r²SCAN's volumes for metals with moments on uranium, plutonium or americium ran from 6% too small to 15% too large.", "The ground state's moments on protactinium are the spins alone, without the orbital moments that spin–orbit coupling brings. The real moments on protactinium, and their order, may be quite different, and in many such metals they vanish.", "DFT can miss strong correlation in the 5f bands of protactinium, so the real states at the Fermi level may be quite different.", "r²SCAN can give a metal moments that are too large, or that the real one lacks, and can choose the wrong order."], "caution": "Some of these results are doubtful; see the notes after them.", "structure": {"cell": {"a": 3.897, "b": 16.564, "c": 12.227}, "sites": [["La", "4a", 0, 0.1151, 0], ["La", "4a", 0, 0.1157, 0.3494], ["Ni", "4a", 0, 0.4416, 0.0708], ["Pa", "4a", 0, 0.1757, 0.6758], ["S", "4a", 0, 0.018, 0.6587], ["S", "4a", 0, 0.3039, 0.3358], ["S", "4a", 0, 0.3134, 0.0178], ["S", "4a", 0, 0.3414, 0.6737], ["S", "4a", 0, 0.4956, 0.4082]], "relaxed_in": "r²SCAN", "starting_structure": "a calculated one from the Alexandria database"}, "values": {"sites": {"La1": {"Vzz_1e21_V_per_m2": 2.38, "asymmetry": 0.34, "Vzz_axis": "at 47° to its shortest bond (to S)", "isotope": "139La", "quadrupole_coupling_size_MHz": 11.9, "highest_NQR_line_MHz": 2.51}, "La2": {"Vzz_1e21_V_per_m2": 3.33, "asymmetry": 0.59, "Vzz_axis": "at 86° to its shortest bond (to S)", "isotope": "139La", "quadrupole_coupling_size_MHz": 16.6, "highest_NQR_line_MHz": 3.43}, "Ni": {"Vzz_1e21_V_per_m2": 3.57, "asymmetry": 0.44, "isotope": "61Ni", "quadrupole_coupling_size_MHz": 14.0, "highest_NQR_line_MHz": 7.22}, "Pa": {"Vzz_1e21_V_per_m2": null}, "S1": {"Vzz_1e21_V_per_m2": -4.52, "asymmetry": 0.71, "isotope": "33S", "quadrupole_coupling_size_MHz": 7.59, "highest_NQR_line_MHz": 4.1}, "S2": {"Vzz_1e21_V_per_m2": -1.34, "asymmetry": 0.15, "isotope": "33S", "quadrupole_coupling_size_MHz": 2.24, "highest_NQR_line_MHz": 1.13}, "S3": {"Vzz_1e21_V_per_m2": 4.06, "asymmetry": 0.09, "isotope": "33S", "quadrupole_coupling_size_MHz": 6.82, "highest_NQR_line_MHz": 3.41}, "S4": {"Vzz_1e21_V_per_m2": -2.14, "asymmetry": 0.78, "isotope": "33S", "quadrupole_coupling_size_MHz": 3.59, "highest_NQR_line_MHz": 1.97}, "S5": {"Vzz_1e21_V_per_m2": 2.47, "asymmetry": 0.11, "isotope": "33S", "quadrupole_coupling_size_MHz": 4.14, "highest_NQR_line_MHz": 2.08}}}, "ground_state": {"method": "r²SCAN", "program": "our DFT code", "energy_above_hull_meV_per_atom": 81, "magnetic_order": "antiferromagnetic"}, "notes_on_the_results": {"notes": ["In 10²¹ V/m², Vzz comes out as +20.9 (asymmetry 0.27) at Pa. That isn't given as a value, since the f shell may be partly filled, and this calculation can't be relied on for which of its orbitals are filled.", "At Ni, S1, S2, S3, S4 and S5, a coarser mesh of k-points may change the gradient by up to a quarter, or by 0.04 × 10²¹ V/m² where it is small.", "The remaining notes are on the crystal's structure and ground state.", "The ground state's bands, in r²SCAN, touch or overlap only slightly, and that functional can close a real gap.", "Spin–orbit coupling takes the ground state's density of states at the Fermi level from 0.14 to 0.27 per eV per atom."]}, "run_times": {"this_property": ["Our DFT code, r²SCAN single point with electric field gradients, 2 runs (18 atoms, spin-polarised): 4.7 min (240 k-points) and 11 min (480 k-points) on 16 vCPUs (Intel Xeon)."]}}